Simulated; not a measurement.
{"formula": "Ba2CaPt4Bi3", "space_group": "P-4m2", "property": "electric field gradients and quadrupole couplings", "method": {"name": "r²SCAN+rVV10", "program": "dft", "known_error": "These runs use's own PAW data, which differ from the ground state's."}, "notes": ["Spin–orbit coupling is left out, which can move the gradients at and beside Pt and Bi. In our tests it moved some heavy elements' by next to nothing, and Bi's in Bi₂Se₃ by over half."], "caution": "Some of these results are doubtful; see the notes after them.", "values": {"sites": {"Ba": {"Vzz_1e21_V_per_m2": -2.81, "asymmetry": 0.81, "isotope": "137Ba", "quadrupole_coupling_size_MHz": 16.0, "highest_NQR_line_MHz": 8.86}, "Ca": {"Vzz_1e21_V_per_m2": 3.01, "asymmetry": 0.0, "isotope": "43Ca", "quadrupole_coupling_size_MHz": 2.97, "highest_NQR_line_MHz": 0.636}, "Pt1": {"Vzz_1e21_V_per_m2": 5.03, "asymmetry": 0.0}, "Pt2": {"Vzz_1e21_V_per_m2": 0.77, "asymmetry": 0.0}, "Pt3": {"Vzz_1e21_V_per_m2": 35.2, "asymmetry": 0.29}, "Bi1": {"Vzz_1e21_V_per_m2": 16.4, "asymmetry": 0.0, "Vzz_axis": "along c", "isotope": "209Bi", "quadrupole_coupling_size_MHz": 167, "highest_NQR_line_MHz": 27.9}, "Bi2": {"Vzz_1e21_V_per_m2": -5.71, "asymmetry": 0.3, "Vzz_axis": "at right angles to c", "isotope": "209Bi", "quadrupole_coupling_size_MHz": 58.3, "highest_NQR_line_MHz": 9.65}}}, "structure": {"cell": {"a": 4.838, "c": 11.163}, "sites": [["Ba", "2g", 0, 0.5, 0.2679], ["Ca", "1a", 0, 0, 0], ["Pt", "1c", 0.5, 0.5, 0.5], ["Pt", "1d", 0, 0, 0.5], ["Pt", "2g", 0, 0.5, 0.8655], ["Bi", "1b", 0.5, 0.5, 0], ["Bi", "2g", 0, 0.5, 0.6208]], "relaxed_in": "r²SCAN+rVV10", "starting_structure": "a calculated one from the Alexandria database"}, "ground_state": {"method": "r²SCAN+rVV10", "program": "dft", "energy_above_hull_meV_per_atom": 109, "magnetic_order": "none"}, "notes_on_the_results": {"notes": ["The gradients are for atoms at rest. Vzz is the tensor's principal value of largest size. A coupling is the size of eQVzz/h, for the isotope's tabulated quadrupole moment Q (Stone, IAEA, INDC(NDS)-0833, 2021, and for Bi arXiv:2503.19488). A site's number counts its element's sites in the structure's order.", "By Löwdin's projections in the DFT code, Bi1's p orbital along the axis of Vzz holds 1.13 electrons, and the two across it 1.22 each on average; Bi2's p orbital along the axis of Vzz holds 1.13 electrons, and the two across it 1.10 each on average. These counts move charge from anions to cations, so they compare only between sites with like neighbours, and to about 0.03 electron. In our tests an imbalance of under 0.2 electron followed the gradient poorly.", "The gradient at Pt1, Pt2 and Pt3 is what is left of large parts that cancel.", "At Ba, Ca, Pt1, Pt2 and Pt3, a coarser mesh of k-points may change the gradient by up to a quarter, or by 0.04 × 10²¹ V/m² where it is small.", "We haven't compared a gradient at Pt1, Pt2 and Pt3 with measurement, so the known error doesn't cover it.", "Where the asymmetry is near 1, Vzz's sign and axis say little."]}, "run_times": {"this_property": ["r²SCAN+rVV10 single point with electric field gradients (10 atoms, 1,440 k-points): 3.7 min on 4 vCPUs (Intel Xeon).", "r²SCAN+rVV10 single point with electric field gradients on a coarser k-mesh as a check (10 atoms, 726 k-points): 2.5 min on 4 vCPUs (Intel Xeon).", "r²SCAN+rVV10 single point (10 atoms, 384 k-points): 40 s on 4 vCPUs (AMD EPYC).", "Together these used 27 vCPU-minutes."]}}